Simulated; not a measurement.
{"formula": "FeMo3S4", "space_group": "P-1", "property": "surface energy and band edges", "of": {"face": "(0 0 1)", "termination": "Fe, with S at 0.18 Å beneath it as cut"}, "method": {"name": "r²SCAN on a slab", "program": "dft", "known_error": "Magnets with a gap are untested, and on ten faces of other crystals ionisation energies were on average 0.8 eV too low in r²SCAN and 0.4 eV off in HSE06, and up to 1.7 and 1.1 too low."}, "notes": ["The slab was started in the crystal's magnetic order, and no other was tried at the face.", "The moments are sizes, for each element's outermost atoms, however deep those lie. Each is within a sphere whose radius is about 0.4 of its atom's shortest bond, so a change in that bond at the face changes the value by that alone.", "The cut breaks 9.5 Fe–S (2.36 to 2.55 Å), 4.8 Mo–S (2.63 Å), 2.4 Fe–Fe (2.41 Å) and 2.4 Mo–Mo (3.19 Å) bonds per nm², for the two new faces together.", "The slab's atoms weren't shaken in DFT, so any distortion that orders the orbitals at the face may have been missed. In our tests with a U on six faces whose ions have a choice of orbitals, shaking lowered two surface energies, by 12 and 23%.", "The slab is bare and stoichiometric. A learned potential (PET-OMat) chose its cut and starting positions, from which r²SCAN relaxed it, with its middle held. A reconstruction may have been missed.", "The remaining notes are on the crystal's structure and ground state.", "r²SCAN's large moments can open a gap in a chalcogenide or pnictide of Fe, Co or Ni that is really a metal, as FeSe is, though a real gap may also be over twice as wide.", "r²SCAN can choose the wrong magnetic order, or give one to a crystal that really has none.", "r²SCAN puts the magnetic metals Cr, Fe and Co too low in energy beside many of their compounds, so this crystal's energy above the hull may be too high."], "caution": "Some of these results are doubtful; see the notes after them.", "structure": {"cell": {"a": 6.488, "b": 6.516, "c": 6.528, "alpha": 98.13, "beta": 91.67, "gamma": 95.41}, "sites": [["Fe", "2i", -0.0122, 0.1485, 0.4103], ["Mo", "2i", 0.2257, 0.4107, 0.0476], ["Mo", "2i", 0.4162, 0.5375, 0.728], ["Mo", "2i", 0.4558, 0.7765, 0.0988], ["S", "2i", 0.1394, 0.7224, 0.8886], ["S", "2i", 0.2043, 0.187, 0.7121], ["S", "2i", 0.2659, 0.6398, 0.3818], ["S", "2i", 0.361, 0.1401, 0.2261]], "relaxed_in": "r²SCAN", "starting_structure": "a measured one from the Crystallography Open Database", "slab": {"atoms": 96, "thickness_A": 19.4, "surface_cell": {"a": 6.49, "b": 13.03, "gamma": 95.4}}}, "values": {"surface_energy_J_per_m2": 0.44, "ionisation_energy_eV": 5.16, "electron_affinity_eV": 4.7, "gap_at_face_eV": 0.46, "tensile_surface_stress_averaged_over_directions_N_per_m": -1.1, "outer_atoms_move_out_from_slab_middle_A": {"Fe": -1.55}, "moment_within_spheres_of_topmost_atoms_μB": {"Fe": 3.15}, "their_moment_within_spheres_in_the_crystal_μB": {"Fe": 3.28}}, "ground_state": {"method": "r²SCAN", "program": "dft", "energy_above_hull_meV_per_atom": 23, "magnetic_order": "antiferromagnetic"}, "notes_on_the_results": {"notes": ["Relaxing forms new Fe–S bonds of 2.49 Å in place of severed ones.", "It moves Fe atoms by up to 1.8 Å, so the values are of a face that has rearranged, and may no longer end as it was cut.", "A calculation of the band edges in HSE06 failed."]}, "run_times": {"this_property": ["The learned potential PET-OMat, first guess at the structure, which DFT may not use (32 atoms): 12 s on 4 vCPUs (AMD EPYC).", "The learned potential PET-OMat, screening and relaxations of candidate slabs, 4 runs: from 81 s (at most 96 atoms, 1 face) to 8.1 min (at most 96 atoms, 14 faces) on 16 vCPUs (Intel Xeon), summing to 19 min.", "r²SCAN relaxation in a fixed cell, 6 runs (spin-polarised, cell with vacuum): from 74 s (32 atoms, 16 k-points, 5 steps) to 3.9 min (96 atoms, 8 k-points, 4 steps) on 16 vCPUs (AMD EPYC), summing to 15 min.", "r²SCAN single point, 12 runs (spin-polarised): from 24 s (32 atoms, 9 k-points, cell with vacuum) to 2.8 min (64 atoms, 25 k-points, cell with vacuum) on 16 vCPUs (AMD EPYC), summing to 14 min.", "r²SCAN single point with band energies, 5 runs (spin-polarised): from 13 s (32 atoms, 16 k-points, bands at 1 k-point) to 7.2 min (96 atoms, 15 k-points, bands at 17 k-points, cell with vacuum) on 16 vCPUs (AMD EPYC), summing to 16 min.", "HSE06 single point with band energies (32 atoms, 16 k-points, bands at 11 k-points, spin-polarised): 1.9 min on 32 vCPUs (AMD EPYC).", "HSE06 single point (32 atoms, 9 k-points, spin-polarised, cell with vacuum): 4.1 h on 16 vCPUs (AMD EPYC).", "HSE06 single point (64 atoms, 6 k-points, spin-polarised, cell with vacuum): 4.5 h on 32 vCPUs (AMD EPYC).", "HSE06 single point, with its SCF unconverged, 2 runs (64 atoms, 6 k-points, spin-polarised, cell with vacuum): 9.3 to 18 min each on 32 vCPUs (AMD EPYC).", "Together these used 243 vCPU-hours.", "These runs were for 3 cuts of its faces together."]}}